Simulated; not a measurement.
{"series": "on amorphous InGaZnO₄ with 6.9 OH per nm²: TaCl₅ loses one Cl after another, the first as it arrives from the gas", "what_changes": "the number of ligands already lost", "about": "These values are gathered from the members' own records, and the series may have further members that aren't given here. A pair of members is compared in the methods that have both. The methods disagree on it if two put it in opposite orders, each by more than any stated margin, and it's otherwise too close to tell if one is within that margin. Signs are counted likewise. A percentage is null where the mean size is within the margin. Agreement between methods doesn't show that they're right.", "quantities": [{"quantity": "the reaction energy, in eV", "methods_and_checks": ["Plane-wave PAW DFT on slabs in VASP 6.6.1, with no zero-point terms. A learned potential proposed the structures, r²SCAN+rVV10 converged them, and any other method is a single point on those. This sort of step missed our check against measurements. Against 4 measured apparent activation energies, of silanes with silica's OH and of water with Al–CH₃, with zero-point terms added, r²SCAN+rVV10 was off by 0.27 eV on average (31% of their mean size), and too low in 2. On the same structures the error was 0.26 eV (30%) in HSE06-D3(BJ), 0.28 eV (33%) in rev-vdW-DF2, 0.48 eV (56%) in RPBE. Of 5 differences over 0.3 eV between those cases, r²SCAN+rVV10 had the right sign in 3, and was off by 0.45 eV (55%) on average. One reference was measured in supercritical CO₂, and one is our slope through two measured rates. No barrier of a metal precursor, or on a nitride, was checked. As a rough test of energies, one molecule's ligand exchanges in r²SCAN+rVV10 released this share of a whole cycle's measured heat, which includes the film's condensation: 72% for Al₂O₃. These checks, and any counts of repeated searches, are from calculations in our DFT code, another code. On our DFT code's structures for 81 cases, VASP's barriers and energies differed from that code's by a mean 0.016 eV in r²SCAN+rVV10 (1.4% of their mean size), by 0.009 eV or less in HSE06-D3(BJ) and RPBE (under 1%), and by 0.031 eV in rev-vdW-DF2 (3%). In the 38 quickest of 64 cases that were repeated whole, r²SCAN+rVV10's values differed by a median 0.013 eV (1%). But three of those searches ended with another path or site, and had values up to fourfold, or 1.5 eV, apart. RPBE has no dispersion term, so can put a state that dispersion binds, as it does a large adsorbed molecule, far too high. The methods' agreement is therefore also counted without it."], "members": [{"member": "0", "note": "Its own record lists a doubt. It lies at whichever site of one amorphous patch its own search chose, so a difference from another member can be that of their sites.", "r²SCAN+rVV10": -1.96, "HSE06-D3(BJ)": -1.94, "rev-vdW-DF2": -1.44, "RPBE": 0.35}, {"member": "1", "note": "Its own record lists a doubt. It lies at whichever site of one amorphous patch its own search chose, so a difference from another member can be that of their sites.", "r²SCAN+rVV10": 0.95, "HSE06-D3(BJ)": 0.88, "rev-vdW-DF2": 0.81, "RPBE": 0.16}], "agreement": {"margin": 0.03, "all methods but RPBE": {"on_each_member's_sign": {"agree": 2, "disagree": 0}, "on_each_pair's_order": {"agree": 1, "disagree": 0}}, "all methods": {"on_each_member's_sign": {"agree": 1, "disagree": 1}, "on_each_pair's_order": {"agree": 0, "disagree": 1}}, "HSE06-D3(BJ) against r²SCAN+rVV10": {"on_each_member's_sign": {"agree": 2, "disagree": 0}, "on_each_pair's_order": {"agree": 1, "disagree": 0}, "mean_difference": -0.025, "mean_absolute_difference_as_percent_of_the_mean_size": 3.1, "mean_absolute_difference_in_changes_between_members_as_percent_of_their_mean_size": 3.1}, "rev-vdW-DF2 against r²SCAN+rVV10": {"on_each_member's_sign": {"agree": 2, "disagree": 0}, "on_each_pair's_order": {"agree": 1, "disagree": 0}, "mean_difference": 0.19, "mean_absolute_difference_as_percent_of_the_mean_size": 22.7, "mean_absolute_difference_in_changes_between_members_as_percent_of_their_mean_size": 22.7}, "RPBE against r²SCAN+rVV10": {"on_each_member's_sign": {"agree": 1, "disagree": 1}, "on_each_pair's_order": {"agree": 0, "disagree": 1}, "mean_difference": 0.76, "mean_absolute_difference_as_percent_of_the_mean_size": 106.5, "mean_absolute_difference_in_changes_between_members_as_percent_of_their_mean_size": 106.5}}}]}